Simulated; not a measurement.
{"material": "P4/mmm MnPt(001) on P4/mmm TiAlN₂(001) [rock salt (100)]", "family": "joints between two conductors", "design": {"substrate": "TiAlN2", "film": "MnPt", "fit": 1}, "method": "One abrupt interface between two stoichiometric slabs in vacuum, at 0 K, with the film strained to the substrate. Indices are on the axes of each space group's standard setting. Each crystal was relaxed beforehand in r²SCAN+rVV10 in VASP. The learned potential PET-MAD ranked its faces and endings, and with D3 chose the arrangement, and but for magnetic metals and some other magnets set the film's thinning and inner displacements and each slab's far face, which DFT holds as they are. r²SCAN+rVV10 in our DFT code (PAW, 480 eV, dipole correction) relaxed up to 6 Å on each side of the interface, and the same atoms of each slab alone, for up to three pairs of endings. The values are those of the pair with the highest work of separation less the cost of its two cuts, which is the potential's less what the bare slabs gain in DFT. The potential has no spin, so for each of a magnet's other endings its best pair was relaxed in the same way, however far behind it ranked there. They're ranked against single points of the first search's leading pair on that build, whose relaxed bare substrate they use where they share it. In that ranking the cuts' costs are from the bare slabs' DFT energies. Any lead of under 0.4 J/m² then counts as a tie, as does one against a further pair that rests on the cost of a slab whose two faces are unlike.", "check_against_measurements": {"summary": "The works were compared with published values for 30 pairs. The 6 pairs of solid elements, whose values rest on estimated surface energies, were 0.27 J/m² off (root mean square), but the 24 of a metal on a carbide, nitride or boride, mostly measured as liquid drops and then raised by 28% (the median by which the solid metals' calculated surface energies exceed their liquids' measured surface tensions), were 1.3 J/m² too high on average, and their differences hardly beat predicting none (1.15 against 1.26 J/m²). The work functions of 41 faces, nearly all of elements, were 0.31 eV off, and 0.11 eV too low on average. Works between other compounds, and the distance, are unchecked. About a fifth of the library was added after this comparison: most of its magnets, ordered alloys and semimetals, every crystal of over 24 atoms, and those with Pr, Nd or a noble gas.", "properties": {"work of separation": {"bar": "missed, with an error in a change of 1.18 J/m², against a bar of 0.45 and 1.44 for predicting no change", "least_change_taken_as_resolved": "1.45 J/m²"}, "contact potential": {"bar": "missed, with an error in a change of 0.41 eV, against a bar of 0.30 and 0.82 for predicting no change", "least_change_taken_as_resolved": "0.45 eV"}}}, "warnings": ["r²SCAN often makes a magnetic metal's moments too large, as it may MnPt's.", "Under this face, TiAlN₂'s ordered cell has planes with unlike shares of Al and Ti, where a random alloy's are alike. So its bare levels and the values belong to this ordering and ending, and needn't be the alloy's.", "TiAlN₂ is a small ordered cell, which stands for a crystal whose mixed atoms are usually disordered.", "Nothing tests how far the two crystals would react in time, or whether this interface could be grown. Other faces, endings or oxygen contents can give very different values."], "caution": "Some of these results are doubtful; see the notes after them.", "substrate": {"formula": "TiAlN2", "space_group": "P4/mmm", "lattice_lengths_A": [2.923, 2.923, 4.207], "face": "(001)", "cells_in_the_ending": 1, "outer_planes_before_relaxing": "TiN, AlN at 2.1 Å", "on_the_relaxed_bare_face": "each element's outermost atom lies at a depth of 0.0 Å for N, 0.0 Å for Ti and 2.1 Å for Al", "bare_work_function_eV": 1.64}, "film": {"formula": "MnPt", "space_group": "P4/mmm", "lattice_lengths_A": [2.826, 2.826, 3.649], "face": "(001)", "cells_in_the_ending": 1, "outer_planes_before_relaxing": "Pt₂, Mn₂ at 1.8 Å", "on_the_relaxed_bare_face": "each element's outermost atom lies at a depth of 0.0 Å for Pt and 1.6 Å for Mn", "note": "The lattice lengths are the unstrained crystal's, and the bare levels the strained film's.", "bare_work_function_eV": 5.22}, "fit": "1 cell of MnPt(001) on 2 of TiAlN₂(001), with [1-10] along [110], in 17.1 Å² and 40 atoms; the film is strained by +3.5% and +3.5% in the plane and −3.8% along its normal", "values": {"work_of_separation_J_per_m2": 3.58, "shortest_distance_across_A": 2.28, "contact_potential_eV": 3.59}, "standard_errors": {}, "definitions": {"work_of_separation_J_per_m2": "The energy to part the interface into two relaxed slabs, with the film still strained.", "shortest_distance_across_A": "The shortest distance between an atom of the substrate and one of the film.", "contact_potential_eV": "The film's work function less the substrate's, on the bare faces that join."}, "search": ["the learned potential PET-MAD, with D3's dispersion, relaxed 32 placings of 4 pairs of endings, and has a work of separation of 3.25 J/m² for this one", "TiAlN₂ ends, before relaxing and in one cell of its face, in TiN, AlN at 2.1 Å", "MnPt ends, before relaxing and in one cell of its face, in Pt₂, Mn₂ at 1.8 Å", "TiAlN₂'s indices are on its ordered cell's axes, and its (001) is the (100) face of its parent rock salt", "the potential has no spin, and was given V in place of Mn", "in the search, magnetic MnPt kept its bulk's structure throughout"], "other_endings": ["in the same functional, on the earlier build, with MnPt ending in Mn₂, Pt₂ at 1.8 Å, which ranks 0.84 J/m² behind: contact potential +2.64 eV and work of separation 2.92 J/m², with a bare work function of 4.28 eV for MnPt and Mn–N nearest across (its joined cell's furthest atom, of N, moved 0.10 Å)", "in the same functional, on the earlier build, with TiAlN₂ ending in AlN, TiN at 2.1 Å and MnPt ending in Mn₂, Pt₂ at 1.8 Å, which ranks 1.57 J/m² behind: contact potential +1.72 eV and work of separation 2.17 J/m², with a bare work function of 2.56 eV for TiAlN₂, a bare work function of 4.28 eV for MnPt and Mn–N nearest across (its joined cell's furthest atom, of Mn, moved 0.07 Å)"], "bonding": "shortest distance across 2.28 Å (Pt–N, the film's atom first); contacts within 1.17 times their covalent radii and 0.7 Å of both atoms' shortest: Pt–N 11.7 per nm² at 2.28 Å, Pt–Ti 46.8 per nm² at 2.88–2.89 Å", "magnetism": ["bulk MnPt is antiferromagnetic, with 4.0 µB on Mn, which came lowest from 6 collinear starts in VASP's r²SCAN before it was relaxed, by 72 meV for each magnetic atom; longer and non-collinear orders weren't tried, and the real crystal's may differ", "in our DFT code, by Hirshfeld's partition and not in VASP's spheres, its magnetic atoms nearest the interface have 4.0 µB on Mn, against 3.9 µB on Mn at the bare face; inside the slab they have 4.0 µB on Mn", "MnPt's cells are counted as magnetic ones, and its slab's moments needn't cancel", "with spins started as in the bulk, the joined cell has 0.0 µB, and its parts 0.0"], "moments_of_the_structures_atoms_bohr_magnetons": [-0.0, -0.0, -0.01, -0.0, -0.0, 0.0, 0.02, -0.0, -0.0, -0.0, -0.04, -0.0, -0.0, 0.0, 0.01, -0.0, -0.0, -0.0, -0.02, -0.0, -0.0, 0.0, 0.04, -0.0, 4.42, -4.42, -0.0, -0.0, 4.02, -4.02, 0.0, 0.0, 4.03, -4.03, 0.0, 0.0, 4.02, -4.02, 0.0, 0.0], "structure": {"cell_A": [[2.923, 2.923, 0.0], [-2.923, 2.923, 0.0], [0.0, 0.0, 38.4]], "symbols": "Al N Ti N Al N Ti N Al N Ti N Al N Ti N Al N Ti N Al N Ti N Mn Mn Pt Pt Mn Mn Pt Pt Mn Mn Pt Pt Mn Mn Pt Pt", "substrate_atoms": 24, "positions_from_the_learned_potential_A": [[-0.0, 0.0, 6.78], [1.46, 1.46, 6.69], [1.46, 1.46, 8.85], [2.92, 2.92, 8.85], [0.0, 0.0, 10.93], [1.46, 1.46, 10.93], [-1.46, 4.38, 13.02], [0.0, 5.84, 12.99], [-2.92, 2.92, 15.1], [-1.46, 4.38, 15.08], [-1.46, 4.38, 17.26], [-2.92, 2.92, 17.05], [-0.0, 2.93, 6.78], [1.46, 4.39, 6.69], [1.46, 4.38, 8.85], [-0.0, 2.92, 8.85], [-0.0, 2.92, 10.93], [1.46, 4.39, 10.93], [1.46, 4.38, 13.02], [0.0, 2.92, 12.99], [0.0, 2.92, 15.1], [1.46, 4.38, 15.08], [-1.46, 1.46, 17.26], [0.0, 2.92, 17.05], [1.48, 4.36, 31.71], [-1.44, 4.36, 31.71], [0.02, 5.82, 29.96], [0.02, 2.9, 29.96], [1.48, 4.36, 28.2], [-1.44, 4.36, 28.2], [0.02, 5.82, 26.45], [0.02, 2.9, 26.45], [1.48, 4.36, 24.69], [-1.44, 4.36, 24.69], [0.02, 5.82, 22.94], [0.02, 2.9, 22.94], [1.48, 4.36, 21.18], [-1.44, 4.36, 21.18], [0.02, 5.82, 19.43], [0.02, 2.9, 19.43]], "relaxed_positions_A": [[-0.0, 0.0, 6.78], [1.46, 1.46, 6.69], [1.46, 1.46, 8.85], [2.92, 2.92, 8.85], [0.0, 0.0, 10.93], [1.46, 1.46, 10.93], [-1.46, 4.38, 13.04], [0.0, 5.85, 13.02], [-2.92, 2.92, 15.14], [-1.46, 4.38, 15.14], [-1.46, 4.38, 17.36], [-2.92, 2.92, 17.09], [-0.0, 2.93, 6.78], [1.46, 4.39, 6.69], [1.46, 4.38, 8.85], [-0.0, 2.92, 8.85], [0.0, 2.92, 10.93], [1.46, 4.39, 10.93], [1.46, 4.38, 13.04], [0.0, 2.92, 13.02], [0.0, 2.92, 15.14], [1.46, 4.38, 15.14], [-1.46, 1.46, 17.36], [0.0, 2.92, 17.09], [1.48, 4.36, 31.7], [-1.45, 4.36, 31.7], [0.01, 5.82, 29.95], [0.01, 2.9, 29.95], [1.48, 4.36, 28.19], [-1.45, 4.36, 28.19], [0.01, 5.82, 26.44], [0.01, 2.9, 26.44], [1.48, 4.36, 24.68], [-1.45, 4.36, 24.68], [0.01, 5.83, 22.93], [0.01, 2.9, 22.93], [1.47, 4.37, 21.14], [-1.45, 4.37, 21.14], [0.01, 5.83, 19.37], [0.01, 2.91, 19.37]], "largest_force_eV_per_A": 0.034}, "notes_on_the_results": {"warnings": ["The comparison with measurements was made on an earlier build than this pair's runs, and wasn't repeated on theirs."]}, "run_times": ["structure search with the learned potential PET-MAD and D3 (40 atoms): 79 s on 16 vCPUs (AMD EPYC).", "r²SCAN+rVV10 relaxation of a slab in our DFT code, 5 runs (16 to 40 atoms): 20 to 148 s each on 16 vCPUs (AMD EPYC, Intel Xeon).", "r²SCAN+rVV10 single point of a slab in our DFT code, 5 runs (16 to 40 atoms): 15 to 188 s each on 16 vCPUs (AMD EPYC, Intel Xeon).", "r²SCAN+rVV10 single point of a slab, with spin, in our DFT code, 2 runs (40 atoms): 155 to 165 s each on 16 vCPUs (Intel Xeon).", "r²SCAN+rVV10 single point of a slab in our DFT code (24 atoms): 48 s on 8 vCPUs (Intel Xeon).", "r²SCAN+rVV10 single point of a slab, with spin, in our DFT code, 2 runs (16 atoms): 54 to 105 s each on 8 vCPUs (AMD EPYC, Intel Xeon).", "r²SCAN+rVV10 relaxation of a slab in our DFT code (40 atoms): 213 s on 16 vCPUs (Intel Xeon).", "r²SCAN+rVV10 relaxation of a slab in our DFT code (16 atoms): 143 s on 8 vCPUs (Intel Xeon).", "energies of bare slabs, with their faces cut and relaxed, in the learned potential PET-MAD with D3 (16 atoms): 16 s on 4 vCPUs (Intel Xeon)."]}